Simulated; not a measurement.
{"material": "amorphous Ta₆₇Hf₂₇Zr₆ oxide", "family": "optical oxide films and glasses", "design": {"base": "Ta", "second": "Zr", "second_percent": 6, "third": "Hf", "third_percent": 27, "fourth": null, "fourth_percent": 0}, "nominal_atomic_percent": {"Hf": 8.1, "O": 70.01, "Ta": 20.09, "Zr": 1.8}, "method": "One cell of this glass, which learned potentials quenched from the melt and DFT then relaxed. One cell's values scatter about the glass's. Springs kept the hot anions from pairing. So fast a quench leaves more disorder than a real glass has, and the composition may really crystallise or unmix. VASP then calculated the cells in r²SCAN+rVV10 at one k-point, without spin. A cell counts as relaxed if no force is over 0.15 eV/Å. A learned potential proposes how the ions follow a strain or a field, and directions in which it slides are pinned. That can leave one cell's modulus a fifth too high. The moduli are Voigt's averages, an upper bound. Neighbours are counted within 1.32 times the cation's usual distance to its three nearest anions, and their means are over the cations. The mean bond length averages each kind of bond's median. The formation energy is from the elements' crystals and molecules, whose runs had their own cutoff and k-meshes, with no correction. The electrons' responses are plain r²SCAN's. The spectrum is of independent electrons on a finer mesh, with the empty bands raised by HSE06's shift. Tauc's line is fitted where α is 30,000 to 200,000 per cm, and no gap is given where it ends well below the cells' lowest transitions. The index is at 633 nm, from ε∞ in a finite field, with that spectrum's dispersion.", "check_against_measurements": {"summary": "Against measurements on dense films and bulk glasses of oxides and oxynitrides, this method's mean error, and its root-mean-square error in a change, were: density 1% low and 5% (45 cases); Young's modulus 18% low and 21% (29 cases); index 1% high and 3% (34 cases); dielectric constant κ 3% low and 37% (76 cases); Tauc gap 13% low and 23% (31 cases, and 1 with no value). Over amorphous materials of all sorts, they were 1% high and 2% for 50 bond lengths, and 1% high and 13% for 53 coordination numbers. No formation energy or thermal conductivity was compared.", "properties": {"density": {"bar": "met", "least_change_taken_as_resolved": "12%"}, "Young's modulus": {"bar": "missed, with an error in a change of 21% (23% among films), against a bar of 11% and 64% for predicting no change", "least_change_taken_as_resolved": "26%"}, "refractive index": {"bar": "missed, with an error in a change of 4.1% among films, against a bar of 3.5% and 19% for predicting no change", "least_change_taken_as_resolved": "7%"}, "dielectric constant κ": {"bar": "missed, with an error in a change of 37% (45% among films), against a bar of 15% and 90% for predicting no change", "least_change_taken_as_resolved": "57%"}, "Tauc gap": {"bar": "missed, with an error in a change of 23%, against a bar of 9% and 39% for predicting no change", "least_change_taken_as_resolved": "26%"}, "mean bond length": {"bar": "missed, with an error in a change of 2.7% among films, against a bar of 2% and 22% for predicting no change", "least_change_taken_as_resolved": "4%"}, "mean coordination number": {"bar": "missed, with an error in a change of 13% (15% among films), against a bar of 10% and 69% for predicting no change", "least_change_taken_as_resolved": "17%"}}}, "atoms_in_the_cell": {"Hf": 8, "O": 70, "Ta": 20, "Zr": 2}, "density_g_per_cm3": 8.006, "youngs_modulus_gpa": 119.98, "mean_coordination": 6.1, "mean_bond_length_angstrom": 2.024, "formation_energy_ev_per_atom": -3.237, "static_dielectric_constant": 18.898, "refractive_index": 2.111, "tauc_gap_ev": 4.831, "bulk_modulus_gpa": 98.544, "shear_modulus_gpa": 46.25, "electronic_dielectric_constant": 4.286, "hse06_gap_between_levels_at_gamma_ev": 4.765, "failures": [], "structure_from_the_learned_potential": {"cubic_cell_side_angstrom": 11.025, "positions_angstrom": {"Hf": [[8.648, 7.007, 6.125], [7.217, 4.156, 7.525], [4.896, 2.838, 9.536], [3.663, 2.523, 6.73], [10.233, 5.065, 8.778], [8.219, 1.455, 4.641], [9.384, 8.261, 9.25], [2.016, 9.295, 2.925]], "O": [[3.484, 6.698, 7.141], [0.616, 0.355, 9.841], [10.817, 5.115, 2.565], [6.517, 0.454, 5.476], [9.235, 1.715, 9.36], [3.34, 3.992, 8.066], [8.087, 3.802, 1.232], [0.374, 10.425, 3.813], [4.502, 3.842, 3.02], [2.354, 8.068, 4.662], [8.65, 10.45, 5.213], [5.069, 9.368, 5.392], [8.531, 9.063, 2.443], [5.552, 9.607, 7.832], [10.022, 8.185, 5.127], [10.378, 1.745, 0.878], [5.677, 2.727, 7.682], [4.952, 6.886, 4.379], [4.565, 2.036, 4.86], [9.207, 3.082, 3.673], [7.264, 8.294, 5.011], [3.598, 4.424, 10.533], [9.322, 0.54, 3.057], [3.97, 8.701, 2.681], [6.743, 2.109, 3.087], [8.393, 10.035, 10.023], [5.552, 0.622, 9.544], [7.224, 3.088, 5.613], [4.58, 4.431, 5.738], [10.537, 8.743, 0.247], [0.241, 3.164, 8.389], [8.256, 4.789, 9.261], [1.622, 5.517, 9.232], [5.853, 10.339, 3.216], [7.609, 0.22, 7.728], [8.846, 6.276, 1.686], [1.032, 2.311, 3.216], [5.384, 9.433, 0.144], [7.677, 7.705, 10.559], [9.862, 6.783, 7.772], [0.302, 4.23, 5.13], [3.037, 10.876, 3.752], [8.183, 8.658, 7.476], [4.0, 7.127, 10.106], [0.282, 8.898, 8.979], [1.114, 6.31, 0.691], [7.102, 5.838, 6.646], [1.716, 2.652, 10.675], [9.112, 5.795, 4.6], [5.971, 5.256, 0.637], [1.076, 10.71, 1.396], [2.453, 5.312, 4.261], [3.479, 1.591, 8.682], [9.383, 4.132, 7.115], [2.41, 8.777, 0.759], [2.861, 9.878, 9.405], [6.931, 2.574, 10.092], [3.854, 6.385, 1.679], [0.233, 8.106, 2.7], [6.869, 4.893, 3.527], [5.077, 2.679, 0.735], [1.722, 2.324, 6.291], [2.28, 4.243, 1.724], [7.386, 0.56, 0.657], [5.54, 5.011, 8.872], [3.891, 0.327, 6.6], [9.856, 6.511, 10.306], [9.852, 1.627, 5.874], [10.714, 4.12, 10.643], [6.193, 7.832, 1.871]], "Ta": [[7.635, 0.731, 9.495], [5.718, 3.679, 4.494], [4.209, 10.796, 8.468], [10.992, 2.107, 10.104], [0.039, 0.923, 2.423], [8.729, 4.77, 3.141], [6.887, 2.317, 1.192], [4.644, 0.094, 4.649], [3.342, 6.648, 5.224], [4.35, 4.643, 1.369], [10.956, 2.951, 6.454], [10.59, 7.1, 1.264], [1.569, 4.572, 10.888], [1.158, 4.22, 3.41], [4.229, 8.078, 0.761], [6.937, 9.823, 6.476], [1.161, 9.694, 10.411], [3.769, 5.719, 8.758], [5.847, 8.464, 3.635], [9.681, 9.502, 3.932]], "Zr": [[7.326, 9.347, 0.757], [7.781, 5.693, 10.999]]}}, "structure_relaxed_by_dft": {"cubic_cell_side_angstrom": 10.961, "positions_angstrom": {"Hf": [[8.625, 6.932, 6.12], [7.174, 4.123, 7.509], [4.801, 2.827, 9.493], [3.646, 2.493, 6.691], [10.22, 5.054, 8.727], [8.18, 1.407, 4.612], [9.334, 8.233, 9.205], [2.011, 9.211, 2.958]], "O": [[3.555, 6.684, 7.058], [0.549, 0.326, 9.793], [10.756, 5.112, 2.507], [6.488, 0.435, 5.433], [9.161, 1.771, 9.282], [3.346, 3.966, 8.036], [8.079, 3.785, 1.213], [0.347, 10.35, 3.837], [4.475, 3.789, 3.027], [2.409, 7.937, 4.569], [8.635, 10.376, 5.243], [5.107, 9.281, 5.303], [8.104, 8.935, 2.659], [5.515, 9.515, 7.799], [10.026, 8.131, 5.18], [10.308, 1.744, 0.902], [5.631, 2.712, 7.639], [5.056, 6.879, 4.247], [4.563, 2.026, 4.847], [9.233, 3.007, 3.6], [7.275, 8.231, 5.059], [3.57, 4.439, 10.46], [9.211, 0.431, 3.009], [4.008, 8.718, 2.652], [6.713, 2.12, 3.073], [8.331, 10.009, 9.942], [5.508, 0.657, 9.481], [7.228, 3.054, 5.594], [4.58, 4.479, 5.671], [10.361, 8.732, 0.287], [0.252, 3.131, 8.331], [8.234, 4.762, 9.203], [1.561, 5.499, 9.135], [5.822, 10.358, 3.151], [7.558, 0.238, 7.664], [8.75, 6.263, 1.679], [1.055, 2.285, 3.249], [5.338, 9.425, 0.07], [7.628, 7.669, 10.46], [9.847, 6.763, 7.749], [0.279, 4.284, 5.11], [2.979, 10.816, 3.749], [8.156, 8.603, 7.468], [3.943, 7.094, 10.05], [0.324, 8.774, 8.979], [1.149, 6.307, 0.677], [7.052, 5.802, 6.622], [1.728, 2.631, 10.582], [9.044, 5.77, 4.545], [5.921, 5.15, 0.649], [1.039, 10.66, 1.409], [2.501, 5.229, 4.206], [3.423, 1.568, 8.607], [9.348, 4.156, 7.047], [2.345, 8.699, 0.832], [2.836, 9.832, 9.427], [6.86, 2.614, 10.036], [3.805, 6.354, 1.693], [0.109, 8.101, 2.698], [6.852, 4.852, 3.47], [4.974, 2.628, 0.73], [1.725, 2.354, 6.197], [2.247, 4.201, 1.704], [7.331, 0.582, 0.645], [5.537, 5.011, 8.829], [3.884, 0.295, 6.556], [9.812, 6.472, 10.273], [9.802, 1.609, 5.832], [10.644, 4.1, 10.595], [6.082, 7.752, 1.727]], "Ta": [[7.575, 0.767, 9.422], [5.738, 3.655, 4.462], [4.177, 10.709, 8.438], [10.918, 2.091, 10.067], [0.014, 0.911, 2.462], [8.721, 4.714, 3.082], [6.815, 2.337, 1.159], [4.609, 0.087, 4.61], [3.481, 6.548, 5.137], [4.278, 4.601, 1.391], [10.887, 2.951, 6.406], [10.515, 7.028, 1.236], [1.56, 4.556, 10.806], [1.145, 4.19, 3.409], [4.208, 8.049, 0.782], [6.903, 9.74, 6.448], [1.141, 9.625, 10.414], [3.773, 5.721, 8.684], [5.994, 8.478, 3.533], [9.602, 9.382, 3.943]], "Zr": [[7.237, 9.311, 0.704], [7.699, 5.655, 10.919]]}}, "run_times": ["melt and quench on the learned potential PET-MAD-S 1.6 (with VASP's single points, to correct its pressure), 6 runs (97 to 100 atoms): 6,221 to 8,912 s each on 4 vCPUs (AMD EPYC).", "r²SCAN+rVV10 relaxation in VASP, 6 runs (97 to 100 atoms): 401 to 3,791 s each on 16 vCPUs (AMD EPYC, Intel Xeon).", "r²SCAN response to a field in VASP, 4 runs (97 to 100 atoms): 1,507 to 2,448 s each on 16 vCPUs (AMD EPYC, Intel Xeon).", "r²SCAN+rVV10 force constants in VASP, 4 runs (97 to 100 atoms): 565 to 822 s each on 16 vCPUs (AMD EPYC, Intel Xeon).", "r²SCAN+rVV10 elastic constants in VASP, 6 runs (97 to 100 atoms): 974 to 1,823 s each on 16 vCPUs (AMD EPYC, Intel Xeon).", "HSE06 levels in VASP, 4 runs (97 to 100 atoms): 230 to 399 s each on 16 vCPUs (AMD EPYC, Intel Xeon).", "r²SCAN optical spectrum in VASP, 4 runs (97 to 100 atoms): 597 to 923 s each on 16 vCPUs (AMD EPYC, Intel Xeon)."]}